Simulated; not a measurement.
{"formula": "Ba2Cd3In", "space_group": "Cm", "property": "plasma frequency and Fermi velocity", "method": {"name": "r²SCAN", "program": "The DFT code and BoltzTraP2 26.3.1", "known_error": "In our tests on 28 metals, its plasma frequencies missed the measured ones by 13% in the median and were mostly too high, most of all in the magnets Fe and FeSn, at 1.7 and 2.6 times the measured."}, "notes": ["BoltzTraP2 interpolated the bands from 2295 irreducible k-points. The sums over the Fermi surface are at 300 K, without spin–orbit coupling. The plasma frequency is Drude's, unscreened. All electrons are taken to have one mean free path λ, which isn't calculated. Correlations that make electrons heavier are left out."], "values": {"plasma_frequency_eV": 2.74, "rms_fermi_velocity_1e5_m_per_s": 3.96, "resistivity_times_mean_free_path_1e-16_ohm_m2": 31.5, "lowest_plasma_frequency_eV": 2.23, "highest_plasma_frequency_eV": 3.07, "resistivity_times_mean_free_path_along_best_axis_1e-16_ohm_m2": 25.1, "resistivity_times_mean_free_path_along_worst_axis_1e-16_ohm_m2": 40.5}, "structure": {"cell": {"a": 12.185, "b": 5.196, "c": 8.548, "beta": 134.18}, "sites": [["Ba", "2a", 0, 0, 0], ["Ba", "2a", 0.0921, 0, 0.5982], ["Cd", "2a", 0.3784, 0, 0.562], ["Cd", "2a", 0.7062, 0, 0.4046], ["Cd", "2a", 0.7101, 0, 0.0166], ["In", "2a", 0.3814, 0, 0.1987]], "relaxed_in": "r²SCAN", "starting_structure": "a calculated one from the Open Quantum Materials Database"}, "ground_state": {"method": "r²SCAN", "program": "dft", "energy_above_hull_meV_per_atom": 2, "magnetic_order": "none"}, "notes_on_the_results": {"notes": ["The plasma frequency is 3.07 eV along b, 2.84 at 4° from the normal to the bc plane and 2.23 at 4° from c, with a root mean square of 2.74. On their own k-mesh, these sums have 0.59 states per eV and atom at the Fermi level.", "The resistivity times λ is 25.1 × 10⁻¹⁶ Ω m² along b, 32.5 at 9° from the normal to the bc plane and 40.5 at 9° from c, with a harmonic mean of 31.5."]}, "run_times": {"this_property": ["r²SCAN single point with band energies, 7 runs (6 atoms, 256 k-points): from 19 s (bands at 320 k-points) to 82 s (bands at 2,295 k-points) on 16 vCPUs (Intel Xeon), summing to 4.0 min.", "BoltzTraP2, band interpolation and Boltzmann transport, 4 runs (6 atoms, 4 bands): from 5 s (328 irreducible k-points) to 28 s (2,295 irreducible k-points) on 4 vCPUs (AMD EPYC), summing to 44 s.", "Together these used 66 vCPU-minutes."]}}